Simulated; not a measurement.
{"series": "Capture at the levels of C_Al–C_Al in α-Al₂O₃", "what_changes": "the charge", "about": "These values are gathered from the members' own records, and the series may have further members that aren't given here. A pair of members is compared in the methods that have both. The methods disagree on it if two put it in opposite orders, each by more than any stated margin, and it's otherwise too close to tell if one is within that margin. Signs are counted likewise. A percentage is null where the mean size is within the margin. Agreement between methods doesn't show that they're right.", "quantities": [{"quantity": "the level above the valence band, in eV", "methods_and_checks": ["DFT, in supercells of 120 to 224 sites, with the screened hybrid HSE06, r²SCAN with 1/ε∞ of exact exchange (DD-r²SCAN), the middle-range hybrid HISS and plain r²SCAN. Each has its own band edges and its own curves, along the line between the two charges' minima. A small v is a vacancy. HSE06's levels passed their lab check, missing 55 measured ones, mostly in Si, Ge and GaN, by 0.13 eV on average (10% of the gap), while HISS's and r²SCAN's failed it. HSE06's differences within a host missed by 0.14 eV, nearly their own mean size, its only three in oxides were about 0.4 eV too shallow, and no gate oxide or silicon nitride was checked."], "members": [{"member": "(+3/+2)", "note": "Its own record has further notes. It's outside the gap in r²SCAN.", "HSE06": 0.27, "DD-r²SCAN": 1.36, "HISS": 0.8, "r²SCAN": -0.31}, {"member": "(+1/0)", "note": "+1 is never the stable charge. Its own record has further notes.", "HSE06": 1.07, "DD-r²SCAN": 2.16, "HISS": 1.61, "r²SCAN": 0.43}, {"member": "(0/-1)", "note": "-1 is never the stable charge. Its own record has further notes.", "HSE06": 5.74, "DD-r²SCAN": 6.58, "HISS": 6.34, "r²SCAN": 4.74}], "agreement": {"margin": 0.03, "all methods": {"on_each_pair's_order": {"disagree": 0}}, "DD-r²SCAN against HSE06": {"on_each_member's_sign": {"disagree": 0}, "on_each_pair's_order": {"disagree": 0}, "mean_difference": 1.01, "mean_absolute_difference_as_percent_of_the_mean_size": 42.7, "mean_absolute_difference_in_changes_between_members_as_percent_of_their_mean_size": 4.6}, "HISS against HSE06": {"on_each_member's_sign": {"disagree": 0}, "on_each_pair's_order": {"disagree": 0}, "mean_difference": 0.557, "mean_absolute_difference_as_percent_of_the_mean_size": 23.6, "mean_absolute_difference_in_changes_between_members_as_percent_of_their_mean_size": 1.3}, "r²SCAN against HSE06": {"on_each_pair's_order": {"disagree": 0}, "mean_difference": -0.74, "mean_absolute_difference_as_percent_of_the_mean_size": 31.4, "mean_absolute_difference_in_changes_between_members_as_percent_of_their_mean_size": 7.7}}}, {"quantity": "the mean of the two charges' relaxation energies, in eV", "methods_and_checks": ["DFT, in supercells of 120 to 224 sites, with the screened hybrid HSE06, r²SCAN with 1/ε∞ of exact exchange (DD-r²SCAN), the middle-range hybrid HISS and plain r²SCAN. Each has its own band edges and its own curves, along the line between the two charges' minima. A small v is a vacancy. These missed their lab check: 20 in HSE06, mostly in GaN, were too large by 0.17 eV on average (53% of their mean), as an offset and not a factor, though changes within a host were good to 28%."], "members": [{"member": "(+3/+2)", "note": "Its own record has further notes. HISS's rests on an extended curve.", "HSE06": 1.28, "DD-r²SCAN": 1.63, "HISS": 1.63, "r²SCAN": 0.65}, {"member": "(+1/0)", "note": "+1 is never the stable charge. Its own record has further notes.", "HSE06": 1.32, "DD-r²SCAN": 1.65, "HISS": 1.65, "r²SCAN": 0.85}, {"member": "(0/-1)", "note": "-1 is never the stable charge. Its own record has further notes. HSE06's, DD-r²SCAN's, HISS's and r²SCAN's rest on an extended curve.", "DD-r²SCAN": 4.14, "HISS": 4.18}]}, {"quantity": "the classical barrier to capturing a hole, in eV, where the level is in the gap and the curves give one under 2.5", "methods_and_checks": ["DFT, in supercells of 120 to 224 sites, with the screened hybrid HSE06, r²SCAN with 1/ε∞ of exact exchange (DD-r²SCAN), the middle-range hybrid HISS and plain r²SCAN. Each has its own band edges and its own curves, along the line between the two charges' minima. A small v is a vacancy. These missed their lab check: half of 16 in HSE06 were 0.12 to 2.3 eV where the measured activation energy is under 0.09, so a high one doesn't show that the real capture is slow."], "members": [{"member": "(+3/+2)", "note": "Its own record has further notes.", "DD-r²SCAN": 0.01}, {"member": "(+1/0)", "note": "+1 is never the stable charge. Its own record has further notes. HSE06's and DD-r²SCAN's rest on an extended curve.", "HSE06": 0.01, "DD-r²SCAN": 0.06, "HISS": 0.0, "r²SCAN": 0.02}, {"member": "(0/-1)", "note": "-1 is never the stable charge. Its own record has further notes. HSE06's is not found, as the level stops moving."}]}]}